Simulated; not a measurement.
{"formula": "Sr3Zn2Al9", "space_group": "Immm", "property": "Bader charges", "method": {"name": "r²SCAN, with Bader's analysis of the density", "program": "our DFT code", "known_error": "In our tests on over 100 crystals, our DFT code's and VASP's mean charges of an element differed by 0.01 e in the median, and by about 0.3 e at most, in perchlorates, where our DFT code's match a calculation with all the electrons."}, "notes": ["Sites are numbered by element in the order of the structure's list, and are given only where an element's atoms differ by 0.05 e or more.", "A Bader charge is not an oxidation state: in a salt it's usually smaller, and in an alloy it also counts how the atoms share the space.", "Our own script averages the atoms' charges, and gives any maximum of the density on a bond between two like atoms of a non-metal or metalloid to those atoms.", "Electrons between the atoms, as in an electride, count as an atom's unless the density has a maximum there."], "values": {"mean_charges_e": {"Sr": 1.25, "Zn": -0.75, "Al": -0.25}, "charges_of_unlike_sites_e": {"Al1": -0.17, "Al2": -0.23, "Al3": -0.3}, "mean_basin_volumes_Å3": {"Sr": 18.7, "Zn": 21.9, "Al": 22.2}}, "structure": {"cell": {"a": 4.503, "b": 10.248, "c": 12.981}, "sites": [["Sr", "2a", 0, 0, 0], ["Sr", "4i", 0, 0, 0.3097], ["Zn", "4h", 0, 0.2087, 0.5], ["Al", "2d", 0.5, 0, 0.5], ["Al", "8l", 0, 0.2782, 0.1363], ["Al", "8l", 0, 0.3647, 0.3402]], "relaxed_in": "r²SCAN", "starting_structure": "a calculated one from the Alexandria database"}, "ground_state": {"method": "r²SCAN", "program": "our DFT code", "energy_above_hull_meV_per_atom": 101, "magnetic_order": "none"}, "run_times": {"this_property": ["Our DFT code, r²SCAN single point with Bader charges (14 atoms, 288 k-points): 13 s on 16 vCPUs (AMD EPYC)."]}}